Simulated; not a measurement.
{"material": "amorphous SiO₂/largely crystalline HfO₂ with an oxide layer of Ba, at 10.9×10¹⁴ cations/cm²", "family": "thinner and thicker dipole layers between amorphous silica and largely crystalline hafnia", "design": {"dopant": "Ba", "codopant": null, "share": 50, "cations": 12}, "added_cations_1e14_per_cm2": {"Ba": 10.88}, "method": "Learned potentials made this structure. NEP89 quenched the two films, and PET-MAD relaxed them, and then, with every mass set to 25 u, melted the middle of the stack at 5000 K, held it at 3200 K for 4.5 ps, cooled it to 1400 K in 9 ps and then to 100 K, and relaxed it. r²SCAN at 500 eV (PAW, Γ point, dipole correction) then relaxed it for up to 12 steps, towards 0.12 eV/Å. Atoms tagged 0 stayed where the potentials put them, and those tagged 2 moved as one body. The undoped stacks' and crystalline oxides' values were calculated beforehand in the DFT code, with the same PAW files. A threshold shift is the vacuum step of a blank, which is the same stack with a layer of HfO₂, less this stack's. The blank's layer has as many cations as this one. What HSE06 adds to the blank is taken from a blank with eight. No cell was tested for whether bonds still join the silica to the hafnia.", "check_against_measurements": "At this dose the method failed its check. With La, Al and Y, mean shifts from the blank were 0.37 V off, where predicting no shift gives 0.29, though the three came out in the measured order. From the stack with no layer, which wasn't the check's zero, they were 0.20 V off. The measured values were interpolated or scaled from other doses, and the other elements and quantities are unchecked at this one. No measured shift was compared for Ba.", "limits": "There is no silicon channel, gate metal or fixed charge, and the layer was put at the interface by hand. The potentials have no explicit long-range electrostatics. PET-MAD's energies favour large dipoles more than r²SCAN's do, so it probably exaggerates differences between layers. The slab's free faces can set its gap. The melt's height is fixed by an assumed volume for each oxide, which the added thickness mostly repeats.", "note": "This is one small glass. Its step scatters from glass to glass by 0.6 to 1.2 V, depending on the layer, so only the mean of many is a prediction. A state's shares are as the DFT code divides it among the atoms, and another division would give other shares.", "zero_of_the_shifts": "The blank only adds HfO₂ to HfO₂, which should shift nothing, yet its vacuum step lies 0.41 ± 0.05 V from that of the stack with no layer, for an unknown cause. So the zero of these shifts is unsure by about that much, and those from the blank were mostly more negative than the measured ones.", "threshold_shift_of_all_cells_V": {"mean": -1.905, "standard_error": 0.092, "cells": 128, "mean_from_the_stack_with_no_layer": -1.495}, "r2SCAN": {"vacuum_step_hafnia_less_silica_eV": 0.288, "slab_gap_eV": 3.645, "highest_filled_state_shares": {"O": 0.93, "Si": 0.0, "Hf": 0.03, "Ba": 0.04}, "lowest_empty_state_shares": {"O": 0.66, "Si": 0.14, "Hf": 0.03, "Ba": 0.17}, "threshold_shift_V": -1.545, "largest_force_left_eV_per_angstrom": 0.297, "dopants": {"Ba": {"effective_coordination_number": 5.25, "oxygen_bond_angstrom": 2.687, "share_of_its_oxygens_on_Si": 0.58, "share_of_its_oxygens_on_Hf": 0.49}}, "Si_O_Si_bridges": 41, "oxygens_on_one_Si": 14, "O_O_bonds": 0}, "HSE06_on_that_structure": {"vacuum_step_hafnia_less_silica_eV": 0.208, "slab_gap_eV": 4.556}, "structure_from_the_learned_potentials": {"cell_angstrom": [10.5, 10.5, 31.0], "elements": "O Si Si O O Si Si O O Si O O Si O O O O O Si O O O O O O O O O Si O O Si O O O Si Si O O O Si O O O Si O O Si O O Si Si Si O Si O O O O Si O O Si Si Si O Si Si O O O O Hf Hf O Hf Hf O O O Hf Hf O O O O O O O O O O Hf O O O Hf Hf Hf O O O O O O Hf O Hf O O O O O O O O O Hf Hf Hf O O O Hf O O O Hf O O Hf Hf Hf O O Hf O O Hf O O Hf O Hf O Ba Ba O Ba Ba O O O O O Ba Ba Ba Ba O Ba Ba O Ba Ba O O O", "tags": "100010111110100100110000101010101110111100001000010111000110101000100110121112112212122212122221121221112221121211222221211111121211212222111122111111111111111111111111", "positions_angstrom": [[10.143, 0.058, 9.928], [2.773, 7.508, 5.99], [5.548, 6.995, 6.795], [3.584, 1.217, 7.736], [3.299, 0.405, 10.341], [3.217, 6.475, 8.501], [9.623, 5.608, 10.49], [3.887, 8.296, 13.959], [4.935, 9.599, 8.771], [5.404, 8.815, 13.472], [8.474, 2.383, 9.091], [2.497, 7.604, 7.59], [6.554, 1.581, 17.401], [8.548, 8.969, 5.833], [0.393, 4.509, 6.569], [0.546, 6.113, 11.184], [6.854, 7.806, 7.307], [10.115, 5.268, 8.932], [4.36, 0.528, 9.024], [4.229, 1.957, 12.254], [9.142, 8.653, 8.403], [6.147, 5.694, 6.033], [2.276, 0.732, 5.603], [8.913, 0.657, 7.37], [5.61, 2.22, 16.263], [10.33, 0.14, 5.225], [2.618, 10.402, 12.945], [8.212, 4.478, 7.276], [2.45, 8.834, 13.39], [4.796, 1.503, 5.453], [9.312, 4.141, 11.142], [2.027, 4.667, 6.523], [2.94, 6.72, 10.058], [1.372, 8.488, 14.534], [5.38, 1.723, 9.56], [0.05, 9.358, 8.823], [5.494, 3.34, 9.465], [8.546, 9.666, 11.958], [6.196, 7.535, 12.891], [2.007, 8.037, 12.069], [6.69, 4.342, 6.734], [7.545, 0.778, 5.109], [4.416, 7.71, 5.838], [2.776, 3.269, 6.113], [8.693, 0.265, 10.822], [5.593, 3.934, 7.876], [2.401, 5.958, 5.555], [9.656, 5.201, 7.385], [9.346, 6.672, 6.774], [8.455, 1.713, 11.585], [8.824, 0.057, 5.838], [3.787, 0.439, 11.897], [1.573, 7.288, 10.737], [0.875, 8.287, 9.691], [1.202, 10.078, 5.93], [2.55, 5.073, 8.011], [4.798, 6.534, 8.155], [3.637, 4.436, 12.792], [4.112, 3.828, 10.196], [6.364, 1.635, 5.866], [8.51, 6.674, 10.791], [6.475, 1.238, 7.448], [7.902, 3.314, 11.466], [3.366, 1.736, 6.22], [7.773, 1.135, 8.432], [0.888, 9.844, 7.521], [3.437, 3.342, 11.647], [8.456, 7.984, 7.098], [6.737, 3.186, 5.621], [5.046, 9.892, 12.202], [7.569, 0.018, 9.641], [1.851, 8.677, 5.337], [4.69, 3.715, 21.729], [4.6, 2.329, 25.465], [4.726, 4.697, 19.967], [8.101, 3.966, 21.691], [10.148, 0.803, 20.667], [2.849, 1.181, 25.889], [1.415, 1.771, 21.156], [9.356, 9.004, 16.928], [2.847, 10.247, 24.362], [6.353, 10.245, 24.36], [2.934, 9.992, 22.243], [4.6, 3.582, 23.883], [6.284, 4.959, 22.223], [6.352, 8.872, 25.83], [9.85, 8.872, 25.841], [8.111, 8.834, 23.878], [3.1, 5.513, 15.532], [2.848, 6.434, 25.89], [4.685, 9.996, 20.205], [4.6, 0.858, 24.074], [9.848, 4.992, 24.366], [8.1, 6.11, 24.07], [6.351, 1.18, 25.888], [1.158, 9.768, 20.241], [8.147, 8.774, 21.49], [4.6, 7.58, 25.462], [1.745, 6.861, 15.841], [1.092, 8.834, 23.878], [8.102, 3.584, 23.881], [9.865, 10.079, 22.252], [2.236, 7.775, 17.449], [6.275, 2.158, 18.889], [1.099, 0.861, 24.073], [2.846, 4.993, 24.368], [4.598, 6.107, 24.075], [0.934, 3.703, 21.574], [6.574, 2.524, 21.725], [6.351, 3.622, 25.836], [4.21, 1.984, 20.863], [8.102, 0.861, 24.07], [2.938, 0.772, 18.439], [6.502, 6.496, 18.074], [1.099, 3.583, 23.886], [2.846, 8.873, 25.83], [6.35, 6.432, 25.889], [8.102, 2.328, 25.464], [6.35, 4.994, 24.365], [6.185, 6.111, 19.968], [4.601, 8.832, 23.878], [1.37, 2.491, 16.316], [2.745, 7.509, 21.748], [6.141, 0.97, 20.608], [1.046, 4.255, 19.706], [4.642, 7.462, 19.93], [9.88, 4.831, 22.287], [8.101, 7.58, 25.461], [9.881, 7.659, 21.366], [9.846, 3.62, 25.84], [8.436, 10.108, 18.192], [2.87, 0.513, 20.373], [1.096, 7.581, 25.463], [10.053, 0.77, 18.664], [9.847, 6.428, 25.89], [9.85, 10.242, 24.364], [9.85, 1.177, 25.891], [1.097, 6.108, 24.074], [4.633, 8.558, 21.673], [8.092, 0.279, 20.39], [6.318, 10.039, 22.196], [1.078, 8.57, 21.861], [2.85, 3.623, 25.841], [1.099, 2.327, 25.468], [2.805, 4.477, 22.13], [6.352, 8.144, 10.204], [5.388, 5.237, 14.166], [9.51, 2.653, 21.017], [8.853, 7.694, 13.285], [0.606, 2.548, 9.436], [1.891, 2.961, 11.5], [8.085, 8.531, 19.441], [0.136, 5.795, 15.979], [8.118, 1.598, 16.91], [7.365, 3.629, 12.949], [1.227, 10.41, 16.822], [1.43, 3.771, 14.239], [10.015, 3.235, 17.808], [3.609, 3.072, 17.767], [6.466, 10.44, 17.695], [7.154, 1.313, 14.233], [4.921, 8.497, 17.601], [7.962, 5.041, 20.041], [9.104, 6.684, 18.161], [2.517, 6.258, 19.607], [6.552, 7.539, 21.552], [6.723, 3.807, 10.419], [6.17, 9.522, 14.655]]}, "structure_after_r2SCAN": {"cell_angstrom": [10.5, 10.5, 31.0], "elements": "O Si Si O O Si Si O O Si O O Si O O O O O Si O O O O O O O O O Si O O Si O O O Si Si O O O Si O O O Si O O Si O O Si Si Si O Si O O O O Si O O Si Si Si O Si Si O O O O Hf Hf O Hf Hf O O O Hf Hf O O O O O O O O O O Hf O O O Hf Hf Hf O O O O O O Hf O Hf O O O O O O O O O Hf Hf Hf O O O Hf O O O Hf O O Hf Hf Hf O O Hf O O Hf O O Hf O Hf O Ba Ba O Ba Ba O O O O O Ba Ba Ba Ba O Ba Ba O Ba Ba O O O", "tags": "100010111110100100110000101010101110111100001000010111000110101000100110121112112212122212122221121221112221121211222221211111121211212222111122111111111111111111111111", "positions_angstrom": [[10.126, 0.034, 9.948], [2.773, 7.508, 5.99], [5.548, 6.995, 6.795], [3.584, 1.217, 7.736], [3.195, 0.588, 10.242], [3.217, 6.475, 8.501], [9.622, 5.692, 10.469], [3.497, 8.787, 14.047], [4.919, 9.636, 8.856], [5.046, 8.964, 13.413], [8.481, 2.415, 9.014], [2.497, 7.604, 7.59], [6.19, 2.404, 16.758], [8.548, 8.969, 5.833], [0.393, 4.509, 6.569], [0.549, 6.195, 11.185], [6.854, 7.806, 7.307], [10.115, 5.268, 8.932], [4.358, 0.578, 9.031], [4.159, 2.16, 12.179], [9.142, 8.653, 8.403], [6.147, 5.694, 6.033], [2.276, 0.732, 5.603], [8.913, 0.657, 7.37], [5.21, 3.023, 15.645], [10.33, 0.14, 5.225], [2.313, 10.729, 12.716], [8.212, 4.478, 7.276], [2.155, 9.183, 13.186], [4.796, 1.503, 5.453], [9.382, 4.218, 11.157], [2.027, 4.667, 6.523], [2.937, 6.701, 10.055], [0.892, 8.889, 14.119], [5.37, 1.78, 9.573], [0.05, 9.358, 8.823], [5.519, 3.392, 9.46], [8.404, 9.758, 12.016], [5.649, 7.62, 12.811], [2.129, 8.19, 11.94], [6.69, 4.342, 6.734], [7.545, 0.778, 5.109], [4.416, 7.71, 5.838], [2.776, 3.269, 6.113], [8.678, 0.291, 10.854], [5.593, 3.934, 7.876], [2.401, 5.958, 5.555], [9.656, 5.201, 7.385], [9.346, 6.672, 6.774], [8.491, 1.804, 11.526], [8.824, 0.057, 5.838], [3.608, 0.684, 11.802], [1.596, 7.337, 10.711], [0.905, 8.289, 9.633], [1.202, 10.078, 5.93], [2.55, 5.073, 8.011], [4.798, 6.534, 8.155], [3.457, 4.667, 12.679], [4.177, 3.985, 10.162], [6.364, 1.635, 5.866], [8.455, 6.699, 10.611], [6.475, 1.238, 7.448], [7.953, 3.418, 11.419], [3.366, 1.736, 6.22], [7.773, 1.135, 8.432], [0.888, 9.844, 7.521], [3.391, 3.547, 11.554], [8.456, 7.984, 7.098], [6.737, 3.186, 5.621], [4.799, 10.109, 12.199], [7.563, 0.064, 9.655], [1.851, 8.677, 5.337], [4.423, 4.547, 21.005], [4.305, 3.243, 24.738], [4.544, 5.516, 19.242], [7.793, 4.796, 21.008], [9.844, 1.633, 19.897], [2.554, 2.095, 25.162], [1.117, 2.68, 20.196], [8.904, 9.8, 16.146], [2.552, 11.161, 23.635], [6.057, 11.159, 23.633], [2.599, 10.895, 21.517], [4.304, 4.496, 23.156], [5.999, 5.814, 21.504], [6.056, 9.786, 25.103], [9.555, 9.785, 25.114], [7.815, 9.748, 23.152], [2.67, 5.963, 15.351], [2.552, 7.347, 25.164], [4.414, 10.826, 19.537], [4.304, 1.772, 23.348], [9.552, 5.906, 23.639], [7.804, 7.024, 23.344], [6.055, 2.094, 25.161], [0.852, 10.613, 19.506], [7.836, 9.678, 20.836], [4.304, 8.494, 24.735], [1.305, 7.32, 15.442], [0.796, 9.748, 23.152], [7.807, 4.498, 23.155], [9.586, 10.971, 21.524], [1.465, 8.322, 17.041], [6.036, 3.04, 18.227], [0.803, 1.775, 23.346], [2.551, 5.907, 23.642], [4.303, 7.021, 23.349], [0.586, 4.552, 20.851], [6.248, 3.356, 21.051], [6.056, 4.536, 25.11], [3.9, 2.85, 20.056], [7.806, 1.775, 23.343], [2.7, 1.368, 17.676], [6.213, 7.292, 17.302], [0.803, 4.497, 23.159], [2.55, 9.787, 25.103], [6.054, 7.346, 25.162], [7.806, 3.242, 24.737], [6.054, 5.908, 23.638], [5.974, 6.972, 19.183], [4.305, 9.746, 23.152], [0.898, 3.187, 15.768], [2.485, 8.397, 21.06], [5.833, 1.822, 19.908], [0.519, 5.263, 19.033], [4.419, 8.297, 19.261], [9.558, 5.705, 21.564], [7.806, 8.494, 24.734], [9.598, 8.546, 20.65], [9.55, 4.534, 25.113], [8.032, 10.868, 17.493], [2.583, 1.321, 19.635], [0.801, 8.495, 24.736], [9.663, 1.511, 17.911], [9.551, 7.342, 25.164], [9.554, 11.156, 23.637], [9.554, 2.091, 25.164], [0.802, 7.022, 23.348], [4.388, 9.396, 20.99], [7.772, 1.102, 19.666], [6.042, 10.916, 21.496], [0.816, 9.451, 21.153], [2.554, 4.536, 25.114], [0.803, 3.241, 24.741], [2.501, 5.299, 21.332], [6.394, 8.149, 10.293], [5.226, 5.374, 14.174], [9.191, 3.458, 20.362], [8.402, 8.276, 14.135], [0.542, 2.539, 9.346], [1.872, 3.121, 11.291], [7.74, 9.319, 18.782], [-0.424, 6.444, 15.48], [7.729, 2.33, 16.2], [7.368, 3.77, 12.861], [0.859, 11.142, 16.151], [0.968, 4.302, 13.609], [9.491, 4.069, 17.135], [3.119, 3.807, 17.159], [6.048, 11.27, 17.054], [6.696, 1.478, 13.792], [4.476, 9.344, 16.978], [7.715, 5.847, 19.334], [9.349, 7.537, 18.16], [2.395, 6.931, 19.056], [6.286, 8.404, 20.894], [6.79, 3.857, 10.338], [6.001, 9.553, 14.535]]}, "run_times": ["melt and quench of 2 cells with the learned potential PET-MAD, 64 runs (168 atoms): 2,013 to 5,289 s each on 4 vCPUs (AMD EPYC, Intel Xeon).", "r²SCAN relaxation, 127 runs (168 atoms): 137 to 1,746 s each on 16 vCPUs (AMD EPYC, Intel Xeon).", "HSE06 single point, 4 runs (168 atoms): 495 to 1,125 s each on 16 vCPUs (AMD EPYC, Intel Xeon).", "r²SCAN relaxation (168 atoms): 643 s on 16 vCPUs (AMD EPYC)."]}